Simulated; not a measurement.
{"formula": "ZnIn2Ga", "space_group": "R3m", "property": "relaxed structure and formation energy", "method": {"name": "r²SCAN", "program": "dft", "known_error": "On alloys and other crystals with few anions or none in our tests, it missed measured formation enthalpies by 0.05 eV per atom and volumes by 1.5% on average. Its competing phases and elements may have used any of our builds. Put on one zero, their energies agreed within 0.13 meV per atom in nine of ten, but about one magnetic run in fifty ended in another state."}, "notes": ["The hull is built from a list of measured and predicted phases of these elements, in the same method. Most of those were relaxed by a learned potential and then loosely by DFT, which in a few left the potential's cell as it was.", "The states at the Fermi level are averaged over about 0.1 eV.", "A label such as In1 counts that element's sites, in the structure's order.", "The formation energy is relative to hcp Zn, tetragonal In and α-Ga.", "Our list of phases has no other structure of this formula, so none was compared."], "values": {"formation_energy_eV_per_atom": 0.069, "energy_above_hull_meV_per_atom": 77, "cohesive_energy_eV_per_atom": 2.21, "band_gap_eV": 0.0, "states_at_fermi_level_per_eV_per_atom": 0.36, "unenhanced_sommerfeld_coefficient_mJ_per_K2_per_mol_of_atoms": 0.85, "density_g_per_cm3": 6.7, "volume_Å3_per_atom": 22.6, "magnetic_order": "none", "dimensions_of_bonding": 3, "is_polar": true, "nearest_neighbours_Å": {"Zn–Ga": 2.56, "Zn–In": 2.88, "In–Ga": 2.94}, "neighbours": {"Zn": "3 Ga at 2.56 Å and 7 In (3 at 2.88, 3 at 3.36 and 1 at 3.42 Å)", "In1": "3 Ga at 2.94 Å, 3 In at 3.15 Å and 4 Zn (3 at 3.36 and 1 at 3.42 Å)", "In2": "3 Zn at 2.88 Å, 3 In at 3.15 Å and 3 Ga at 3.27 Å", "Ga": "3 Zn at 2.56 Å and 6 In (3 at 2.94 and 3 at 3.27 Å)"}, "lowest_mixture_of_other_formulas": [{"formula": "ZnIn2", "space_group": "Fm-3m", "share_of_atoms": 0.75, "formation_energy_eV_per_atom": -0.011, "structure_is_from": "Alexandria"}, {"formula": "Ga", "share_of_atoms": 0.25}], "energy_above_that_mixture_meV_per_atom": 77}, "structure": {"cell": {"a": 4.284, "c": 17.06}, "sites": [["Zn", "3a", 0, 0, 0], ["In", "3a", 0, 0, 0.2003], ["In", "3a", 0, 0, 0.4194], ["Ga", "3a", 0, 0, 0.627]], "relaxed_in": "r²SCAN", "before_relaxation": {"source": "a calculated one from the Alexandria database", "space_group": "Cm", "cell": {"a": 7.707, "b": 4.3, "c": 6.175, "beta": 112.48}, "sites": [["Zn", "2a", 0, 0, 0], ["In", "2a", 0.2111, 0, 0.6117], ["In", "2a", 0.4189, 0, 0.2694], ["Ga", "2a", 0.6387, 0, 0.8986]]}}, "notes_on_the_results": {"notes": ["DFT reaches this structure both by itself and after a learned potential has taken the relaxation's first steps. No distortion of lower symmetry was looked for, except any that an order of spins or orbitals brings, so the crystal may be unstable against one.", "The crystal's relaxation began in space group Cm with 4 atoms in the primitive cell, and ended within 0.03 Å of the higher symmetry of space group R3m.", "No moments survive from a start with parallel spins."]}, "run_times": {"relaxation_and_ground_state": ["The learned potential PET-MAD, first guess at the structure, which DFT may not use (4 atoms): 12 s on 4 vCPUs (AMD EPYC).", "r²SCAN single point, 4 runs (4 atoms): from 6 s (320 k-points, light settings) to 13 s (98 k-points, spin-polarised) on 4 vCPUs (AMD EPYC), summing to 40 s.", "r²SCAN relaxation, 2 runs (4 atoms): 16 s (2,560 k-points, 6 steps) and 18 s (500 k-points, 11 steps) on 16 vCPUs (AMD EPYC).", "r²SCAN relaxation (4 atoms, 192 k-points, 7 steps): 16 s on 4 vCPUs (AMD EPYC).", "r²SCAN single point with band energies (4 atoms, 675 k-points, bands at 264 k-points): 18 s on 4 vCPUs (AMD EPYC).", "Together these used 15 vCPU-minutes."]}}